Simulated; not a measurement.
{"formula": "MnNi", "space_group": "Pm-3m", "property": "orbital make-up of the electronic states", "method": {"name": "r²SCAN, with Löwdin's projections of the states", "program": "our DFT code", "known_error": "In our tests on 61 crystals, our DFT code and VASP agreed within 0.05 eV on a centre and 1 point on a share nine times in ten, but another choice of orbitals often changes a share by 10 to 60% of itself, and typically moves a centre by 0.1 eV, or by 0.3 for an early metal's d and 0.7 for a metal's p."}, "notes": ["Our DFT code projects the states on free atoms' orbitals, made orthogonal by Löwdin's method, and our own script averages over energy, so counts and shares are approximate.", "A shell's centre is the mean energy of the middle 80% of its filled states, over all its element's atoms, and its marks are the means around their 10% and 90% points. Its count includes its share of the bonds, so a formally empty shell has one too.", "Energies are from the Fermi level, and states are counted down to −12 eV. A shell may have gaps between its marks, so its centre is a mean and needn't be a level. Weight in a distant band can pull a mark far out, and the centre too.", "Densities of states are of both spins, and are converged to about 5%, except beside narrow peaks and in dips. Those at the Fermi level are averaged over about 0.1 eV, so beside a steep edge they take in its tail.", "The rest of the states lies in shells that aren't named, such as most elements' outer s, or in no orbital, as between the atoms. Most metals' empty p shells aren't projected on, so their neighbours' counts and shares take in part of that weight.", "The remaining notes are on the crystal's structure and ground state.", "r²SCAN can give a metal moments that are too large, or that the real one lacks, and can choose the wrong order.", "r²SCAN's large moments on Mn made several metals' volumes over 5% too large in our tests."], "structure": {"cell": {"a": 2.921}, "sites": [["Mn", "1a", 0, 0, 0], ["Ni", "1b", 0.5, 0.5, 0.5]], "relaxed_in": "r²SCAN", "starting_structure": "a calculated one from the Materials Project"}, "values": {"filled_shells": {"Mn 3d": {"electrons_per_atom": 5.6, "centre_eV": -3.1, "lower_mark_eV": -5.0, "upper_mark_eV": -1.6}, "Ni 3d": {"electrons_per_atom": 8.8, "centre_eV": -2.92, "lower_mark_eV": -4.6, "upper_mark_eV": -1.8}}, "states_at_the_fermi_level_per_eV_per_atom": 0.51, "mean_states_per_eV_per_atom_in_ranges_from_the_fermi_level": {"−1.5 to 0 eV": 0.32, "−0.3 to 0 eV": 0.33, "0 to 0.3 eV": 0.72, "0 to 1.5 eV": 0.85}, "shares_at_the_fermi_level_percent": {"Ni 3d": 60, "Mn 3d": 15, "the rest": 24}, "states_at_the_fermi_level_per_eV_per_atom_of_its_element": {"Mn 3d": 0.15, "Ni 3d": 0.61}}, "ground_state": {"method": "r²SCAN", "program": "our DFT code", "energy_above_hull_meV_per_atom": 0, "magnetic_order": "ferromagnetic"}, "notes_on_the_results": {"notes": ["Within 1.5 eV of the Fermi level the density of states, per eV and atom and averaged over about 0.1 eV, is highest (1.30) at the lower end of that range. Within 1.5 eV of the Fermi level it is lowest (0.13) at −0.75 eV."]}, "run_times": {"this_property": ["Our DFT code, r²SCAN single point with density of states (2 atoms, 12×12×12 k-mesh, 22×22×22 k-mesh for the density of states, spin-polarised): 15 s on 4 vCPUs (Intel Xeon)."]}}